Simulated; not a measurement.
{"formula": "SrCa3Ga2", "space_group": "Pmc2_1", "property": "electric field gradients and quadrupole couplings", "method": {"name": "r²SCAN", "program": "dft", "known_error": "In our tests on 74 crystals, 83 quadrupole couplings of various elements lay typically 10% from the measured ones, and within 25% four times in five, though small ones can be far off."}, "notes": ["The gradients are for atoms at rest. Vzz is the tensor's principal value of largest size. A coupling is the size of eQVzz/h, for the isotope's tabulated quadrupole moment Q (Stone, IAEA, INDC(NDS)-0833, 2021). A site's number counts its element's sites in the structure's order."], "caution": "Some of these results are doubtful; see the notes after them.", "structure": {"cell": {"a": 5.143, "b": 9.604, "c": 7.513}, "sites": [["Sr", "2a", 0, 0.0657, 0], ["Ca", "2a", 0, 0.3246, 0.3709], ["Ca", "2b", 0.5, 0.1858, 0.6811], ["Ca", "2b", 0.5, 0.4337, 0.054], ["Ga", "2a", 0, 0.3654, 0.78], ["Ga", "2b", 0.5, 0.1418, 0.2725]], "relaxed_in": "r²SCAN", "starting_structure": "a calculated one from the Alexandria database"}, "values": {"sites": {"Sr": {"Vzz_1e21_V_per_m2": 3.17, "asymmetry": 0.1, "isotope": "87Sr", "quadrupole_coupling_size_MHz": 23.4, "highest_NQR_line_MHz": 3.89}, "Ca1": {"Vzz_1e21_V_per_m2": 1.94, "asymmetry": 0.28, "isotope": "43Ca", "quadrupole_coupling_size_MHz": 1.91, "highest_NQR_line_MHz": 0.407}, "Ca2": {"Vzz_1e21_V_per_m2": 1.52, "asymmetry": 0.3, "isotope": "43Ca", "quadrupole_coupling_size_MHz": 1.5, "highest_NQR_line_MHz": 0.318}, "Ca3": {"Vzz_1e21_V_per_m2": 0.59, "asymmetry": 0.3, "isotope": "43Ca", "quadrupole_coupling_size_MHz": 0.58, "highest_NQR_line_MHz": 0.123}, "Ga1": {"Vzz_1e21_V_per_m2": 8.12, "asymmetry": 0.46, "Vzz_axis": "at 85° to its shortest bond (to Ca)", "isotope": "69Ga", "quadrupole_coupling_size_MHz": 33.6, "highest_NQR_line_MHz": 17.4}, "Ga2": {"Vzz_1e21_V_per_m2": 7.15, "asymmetry": 0.42, "Vzz_axis": "along c (towards a neighbouring Ca)", "isotope": "69Ga", "quadrupole_coupling_size_MHz": 29.6, "highest_NQR_line_MHz": 15.2}}}, "ground_state": {"method": "r²SCAN", "program": "dft", "energy_above_hull_meV_per_atom": 33, "magnetic_order": "none"}, "notes_on_the_results": {"notes": ["By Löwdin's projections, Ga1's p orbital along the axis of Vzz holds 0.79 electrons, and the two across it 1.02 each on average; Ga2's p orbital along the axis of Vzz holds 0.79 electrons, and the two across it 0.99 each on average. These counts move charge from anions to cations, so they compare only between sites with like neighbours, and to about 0.03 electron. In our tests such counts followed large changes of a gradient, but not always those of about 10%.", "At Sr, Ca1, Ca2 and Ca3, a coarser mesh of k-points may change the gradient by up to a quarter, or by 0.04 × 10²¹ V/m² where it is small."]}, "run_times": {"this_property": ["r²SCAN single point with electric field gradients, 2 runs (12 atoms): 22 s (240 k-points) and 29 s (540 k-points) on 16 vCPUs (AMD EPYC).", "r²SCAN single point (12 atoms, 240 k-points): 27 s on 16 vCPUs (AMD EPYC).", "Together these used 21 vCPU-minutes."]}}